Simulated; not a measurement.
{"formula": "C16H22N2", "space_group": "P-1", "property": "Bader charges", "method": {"name": "r²SCAN+rVV10, with Bader's analysis of the density", "program": "our DFT code", "known_error": "In our tests on over 100 crystals, our DFT code's and VASP's mean charges of an element differed by 0.01 e in the median, and by about 0.3 e at most, in perchlorates, where our DFT code's match a calculation with all the electrons."}, "notes": ["Sites are numbered by element in the order of the structure's list, and are given only where an element's atoms differ by 0.05 e or more.", "A Bader charge is not an oxidation state: in a salt it's usually smaller, and in an alloy it also counts how the atoms share the space.", "Our own script averages the atoms' charges, and gives any maximum of the density on a bond between two like atoms of a non-metal or metalloid to those atoms.", "The remaining notes are on the crystal's structure and ground state.", "In a crystal of molecules, the gap in r²SCAN+rVV10 was typically 35 to 45% narrower than by G₀W₀ in our tests."], "values": {"mean_charges_e": {"C": 0.07, "H": 0.07, "N": -1.25}, "charges_of_unlike_sites_e": {"C1": 0.42, "C2": -0.04, "C3": -0.04, "C4": 0.03, "C5": -0.03, "C6": 0.4, "C7": -0.04, "C8": 0.01, "C9": -0.06, "C10": -0.02, "C11": 0.05, "C12": 0.02, "C13": -0.06, "C14": 0.02, "C15": 0.35, "C16": 0.05, "H1": -0.02, "H2": 0.03, "H3": 0.05, "H4": 0.39, "H5": 0.52, "H6": 0.0, "H7": -0.02, "H8": 0.04, "H9": 0.37, "H10": 0.02, "H11": -0.02, "H12": 0.02, "H13": -0.01, "H14": -0.01, "H15": 0.03, "H16": 0.01, "H17": 0.02, "H18": 0.03, "H19": -0.01, "H20": 0.02, "H21": -0.01, "H22": -0.02, "N1": -1.38, "N2": -1.12}, "mean_basin_volumes_Å3": {"C": 9.2, "H": 6.3, "N": 15.3}}, "structure": {"cell": {"a": 7.819, "b": 8.738, "c": 10.402, "alpha": 68.63, "beta": 75.64, "gamma": 80.46}, "sites": [["C", "2i", 0.0437, 0.2941, 0.3533], ["C", "2i", 0.0495, 0.7755, 0.8088], ["C", "2i", 0.0804, 0.31, 0.2078], ["C", "2i", 0.0749, 0.8071, 0.9345], ["C", "2i", 0.1473, 0.359, 0.4087], ["C", "2i", 0.1559, 0.8369, 0.6771], ["C", "2i", 0.2247, 0.3962, 0.1177], ["C", "2i", 0.2539, 0.8776, 0.9019], ["C", "2i", 0.2914, 0.4411, 0.3172], ["C", "2i", 0.2716, 0.3963, 0.7297], ["C", "2i", 0.2846, 0.0155, 0.7575], ["C", "2i", 0.304, 0.9414, 0.6412], ["C", "2i", 0.3292, 0.4598, 0.1732], ["C", "2i", 0.385, 0.2473, 0.8054], ["C", "2i", 0.3959, 0.9901, 0.2266], ["C", "2i", 0.4394, 0.1185, 0.7315], ["H", "2i", 0.0317, 0.1048, 0.0362], ["H", "2i", 0.0671, 0.6943, 0.0268], ["H", "2i", 0.1167, 0.3461, 0.5195], ["H", "2i", 0.1308, 0.9766, 0.2531], ["H", "2i", 0.1576, 0.8279, 0.4732], ["H", "2i", 0.1423, 0.3637, 0.7304], ["H", "2i", 0.1635, 0.1003, 0.7533], ["H", "2i", 0.2547, 0.4128, 0.0061], ["H", "2i", 0.2478, 0.8072, 0.241], ["H", "2i", 0.2464, 0.4918, 0.7782], ["H", "2i", 0.2611, 0.9227, 0.9856], ["H", "2i", 0.3034, 0.0397, 0.5392], ["H", "2i", 0.3143, 0.1886, 0.9136], ["H", "2i", 0.3367, 0.4524, 0.6194], ["H", "2i", 0.3762, 0.4908, 0.3578], ["H", "2i", 0.3601, 0.7783, 0.9017], ["H", "2i", 0.3705, 0.0911, 0.2689], ["H", "2i", 0.4421, 0.5253, 0.1042], ["H", "2i", 0.4192, 0.0477, 0.1112], ["H", "2i", 0.4318, 0.8678, 0.631], ["H", "2i", 0.4738, 0.1853, 0.6173], ["H", "2i", 0.5034, 0.2895, 0.8157], ["N", "2i", 0.1016, 0.7941, 0.5804], ["N", "2i", 0.2368, 0.898, 0.2826]], "relaxed_in": "r²SCAN+rVV10", "starting_structure": "a measured one from the Crystallography Open Database"}, "ground_state": {"method": "r²SCAN+rVV10", "program": "our DFT code", "energy_above_hull_meV_per_atom": 94, "magnetic_order": "none"}, "notes_on_the_results": {"notes": ["The remaining notes are on the crystal's structure and ground state.", "Its volume ends 7% smaller than in the measured structure from which it began. The calculation leaves out thermal and zero-point expansion."]}, "run_times": {"this_property": ["Our DFT code, r²SCAN+rVV10 single point with Bader charges (80 atoms, 75 k-points): 30 s on 16 vCPUs (AMD EPYC)."]}}